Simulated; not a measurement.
{"formula": "BiFeO3", "space_group": "Pnma", "property": "surface energy and band edges", "of": {"face": "(0 1 0)", "termination": "half a plane of BiO, with O at 1.59 Å beneath it as cut"}, "method": {"name": "r²SCAN+U (U = 2.5 eV on Fe) on a slab, with HSE06 for the band edges that are marked so", "program": "dft", "known_error": "Magnets with a gap are untested, and on ten faces of other crystals ionisation energies were on average 0.8 eV too low in r²SCAN and 0.4 eV off in HSE06, and up to 1.7 and 1.1 too low. No slab in those tests had a U."}, "notes": ["The slab was started in the crystal's magnetic order, and no other was tried at the face.", "The moments are sizes, for each element's outermost atoms, however deep those lie. Each is within a sphere whose radius is about 0.4 of its atom's shortest bond, so a change in that bond at the face changes the value by that alone.", "The cut leaves half of one plane on each side, and a face that ends in a whole plane can have very different values.", "The cut breaks 26.0 Bi–O (2.28 to 2.70 Å) and 6.5 Fe–O (2.03 Å) bonds per nm², for the two new faces together.", "With a U, the d or f electrons at a face may have several states, and no other was sought.", "The slab is bare and stoichiometric. A learned potential (PET-OMat) chose its cut and starting positions, from which r²SCAN+U relaxed it, with its middle held. A reconstruction may have been missed.", "The remaining notes are on the crystal's structure and ground state.", "A real form can lie above another if it is made at high pressure or temperature. DFT can also misrank two forms, as r²SCAN puts rutile above anatase, and hcp Co above bcc.", "In our tests on oxides, the gap in r²SCAN with a U missed measured ones by 0.5 eV on average, and was about as often too wide as too narrow.", "With spin–orbit coupling a gap in r²SCAN+U is usually too narrow, so it needn't be nearer the real one than the gap without.", "r²SCAN+U can choose the wrong magnetic order, or give one to a crystal that really has none."], "caution": "Some of these results are doubtful; see the notes after them.", "structure": {"cell": {"a": 5.664, "b": 7.81, "c": 5.436}, "sites": [["Bi", "4c", 0.0484, 0.25, 0.4916], ["Fe", "4a", 0, 0, 0], ["O", "4c", 0.4719, 0.25, 0.5961], ["O", "8d", 0.1989, 0.5461, 0.6945]], "relaxed_in": "r²SCAN+U (U = 2.5 eV on Fe)", "starting_structure": "a calculated one from the Materials Project", "slab": {"atoms": 60, "thickness_A": 23.4, "surface_cell": {"a": 5.44, "b": 5.66, "gamma": 90.0}}}, "values": {"surface_energy_J_per_m2": 0.9, "ionisation_energy_eV": 5.3, "electron_affinity_eV": 3.09, "ionisation_energy_hse06_eV": 5.72, "electron_affinity_hse06_eV": 2.79, "gap_at_face_eV": 2.21, "tensile_surface_stress_averaged_over_directions_N_per_m": -0.8, "outer_atoms_move_out_from_slab_middle_A": {"Bi": 0.2, "O": -0.54}, "moment_within_spheres_of_topmost_atoms_μB": {"Fe": 3.73}, "their_moment_within_spheres_in_the_crystal_μB": {"Fe": 3.95}}, "ground_state": {"method": "r²SCAN+U", "program": "dft", "energy_above_hull_meV_per_atom": 23, "magnetic_order": "antiferromagnetic"}, "notes_on_the_results": {"notes": ["Relaxing forms new Bi–O bonds of 2.06 Å in place of severed ones.", "It moves O atoms by up to 2.5 Å, so the values are of a face that has rearranged, and may no longer end as it was cut.", "The values leave out spin–orbit coupling, which takes the crystal's gap from 2.21 to 2.06 eV, and can move both band edges.", "Another cut of this face, which the learned potential puts about as low or lower, wasn't calculated to the end or failed a check.", "The remaining notes are on the crystal's structure and ground state.", "Another structure of this formula, a measured one (COD 2102909) in space group R3c, lies 19 meV per atom below the crystal."]}, "run_times": {"this_property": ["The learned potential PET-OMat, first guess at the structure, which DFT may not use (20 atoms): 10 s on 4 vCPUs (AMD EPYC).", "The learned potential PET-OMat, screening and relaxations of candidate slabs, 3 runs (at most 96 atoms): from 95 s (1 face) to 4.3 min (12 faces) on 16 vCPUs, summing to 7.5 min.", "r²SCAN+U relaxation in a fixed cell, 6 runs (spin-polarised, cell with vacuum): from 43 s (40 atoms, 9 k-points, 8 steps) to 2.7 min (100 atoms, 6 k-points, 7 steps) on 16 vCPUs (AMD EPYC), summing to 8.2 min.", "r²SCAN+U single point, 15 runs (spin-polarised): from 10 s (20 atoms, 60 k-points) to 14 min (60 atoms, 100 k-points, cell with vacuum) on 16 vCPUs (AMD EPYC), summing to 27 min.", "r²SCAN+U single point with band energies, 3 runs (spin-polarised, cell with vacuum): from 2.4 min (60 atoms, 16 k-points, bands at 28 k-points) to 6.4 min (100 atoms, 12 k-points, bands at 22 k-points) on 16 vCPUs (AMD EPYC), summing to 11 min.", "r²SCAN+U single point with band energies (20 atoms, 36 k-points, bands at 1 k-point, spin-polarised): 23 s on 4 vCPUs (AMD EPYC).", "HSE06 single point with band energies (20 atoms, 36 k-points, bands at 7 k-points, spin-polarised): 53 s on 16 vCPUs (AMD EPYC).", "HSE06 single point, 3 runs (spin-polarised, cell with vacuum): from 2.5 min (40 atoms, 9 k-points) to 4.5 min (60 atoms, 6 k-points) on 16 vCPUs (AMD EPYC), summing to 9.6 min.", "Together these used 17 vCPU-hours.", "These runs were for 4 cuts of its faces together."]}}